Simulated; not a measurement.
{"formula": "Cs2PrSmSe4", "space_group": "P2/m", "property": "band gap", "method": {"name": "HSE06, without phonons or spin–orbit coupling", "program": "our DFT code", "known_error": "In our tests on six semiconductors with 4f electrons in the core, HSE06's gap was narrower than the measured one, mostly an edge of absorption, by 0.35 eV on average and by up to 0.6."}, "notes": ["Real 4f levels can lie within the gap, and absorb light below it.", "Coordinates of k are in the reciprocal axes of the conventional cell.", "The remaining notes are on the crystal's structure and ground state.", "Pr and Sm are calculated as trivalent, with their 4f electrons held in the core, so those moments and levels are left out. Their PAW files are pslibrary's, regenerated with an added f projector that was set by agreement with VASP.", "Sm's empty 4f level may really lie below the conduction band, and narrow the gap."], "structure": {"cell": {"a": 7.513, "b": 4.339, "c": 8.71, "beta": 106.69}, "sites": [["Cs", "1a", 0, 0, 0], ["Cs", "1e", 0.5, 0.5, 0], ["Pr", "1f", 0, 0.5, 0.5], ["Sm", "1g", 0.5, 0, 0.5], ["Se", "2m", 0.2356, 0, 0.6929], ["Se", "2n", 0.2745, 0.5, 0.3091]], "relaxed_in": "r²SCAN+rVV10", "starting_structure": "a calculated one from the Alexandria database"}, "values": {"band_gap_eV": 2.55, "gap_type": "direct", "valence_top_at": "Γ", "conduction_bottom_at": "Γ", "least_direct_gap_eV": 2.55}, "ground_state": {"method": "r²SCAN+rVV10", "program": "our DFT code", "energy_above_hull_meV_per_atom": 3, "band_gap_eV": 2.07, "magnetic_order_without_4f_moments": "none"}, "notes_on_the_results": {"notes": ["The conduction bands are as low at the zone-boundary point k = (0.5, 0.5, −0.5), to within 0.01 eV."]}, "run_times": {"this_property": ["Our DFT code, HSE06 single point with band energies (8 atoms, 48 k-points, bands at 3 k-points): 1.8 min on 16 vCPUs (Intel Xeon)."]}}